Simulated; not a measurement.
{"formula": "CaTiO3", "space_group": "Pm-3m", "property": "relaxed structure and ground state", "method": {"name": "r²SCAN", "program": "ABINIT 10.8.3", "in_general": "The crystal is relaxed with density functional theory in ABINIT, a plane-wave PAW code, using r²SCAN, a meta-GGA functional, with spin. DFT starts from a learned potential's guess (PET-MAD or PET-OMat) where that lies near the starting structure, and from the starting structure too where the guess goes far. A few collinear magnetic orders are tried wherever a moment survives, and the relaxation keeps the starting symmetry unless such an order lowers it. All this is at 0 K, for perfectly ordered crystals, without zero-point energy, spin–orbit coupling, a Hubbard U or long-range dispersion forces. ABINIT's PAW files are the JTH set, which was made with PBE.", "caveats": ["With this program's PAW files, the formation energies of some oxides, nitrides and fluorides lay 0.04 to 0.07 eV per atom from another program's in tests."]}, "values": {"volume_Å3_per_atom": 11.47, "density_g_per_cm3": 3.94, "formation_energy_eV_per_atom": -3.371, "band_gap_eV": 2.32, "least_direct_gap_eV": 2.79, "magnetic_order": "none"}, "structure": {"cell": {"a": 3.856}, "sites": [["Ca", "1a", 0, 0, 0], ["Ti", "1b", 0.5, 0.5, 0.5], ["O", "3c", 0, 0.5, 0.5]], "relaxed_in": "r²SCAN", "starting_structure": "a calculated one from the Materials Project", "before_relaxation": {"space_group": "Pm-3m", "cell": {"a": 3.889}, "sites": [["Ca", "1a", 0, 0, 0], ["Ti", "1b", 0.5, 0.5, 0.5], ["O", "3c", 0, 0.5, 0.5]]}}, "notes_on_the_results": {"notes": ["Relaxed CaTiO₃: space group Pm-3m, 5 atoms in the primitive cell, 11.47 Å³ per atom, 3.94 g/cm³", "Neighbours: Ca has 12 O at 2.73 Å [CaO₁₂ cuboctahedron]. Ti has 6 O at 1.93 Å [TiO₆ octahedron]. O has 2 Ti at 1.93 Å (180° apart) and 4 Ca at 2.73 Å. The shortest Ca–Ti distance is 3.34 Å, Ca–Ca 3.86 Å and Ti–Ti 3.86 Å.", "Formation energy: −3.371 eV per atom, from fcc Ca (space group Fm-3m), ω-Ti (space group P6/mmm, lower in r²SCAN than its usual form) and O₂ molecules.", "Magnetism: no moments survive from a start with parallel spins.", "Band gap (r²SCAN): 2.32 eV, indirect, from R to Γ. The least direct gap is 2.79 eV, at Γ."], "on_the_method": {"caveats": ["At room temperature the crystal is orthorhombic, so a measurement may be of that form and not of this one."]}}, "run_times": {"this_calculation": ["ABINIT, r²SCAN single point, 2 runs (5 atoms): 43 s (500 k-points) and 44 s (5×5×5 k-mesh, spin-polarised, light settings) on 16 vCPUs (AMD EPYC).", "The learned potential PET-OMat, finite-difference Hessian to precondition DFT's relaxation (5 atoms): 8 s on 4 vCPUs (AMD EPYC).", "ABINIT, r²SCAN relaxation (5 atoms, 5×5×5 k-mesh, 2 steps): 43 s on 16 vCPUs (AMD EPYC).", "ABINIT, r²SCAN single point with band energies (5 atoms, 256 k-points, bands at 49 k-points): 55 s on 16 vCPUs (AMD EPYC).", "Together these used 50 vCPU-minutes."]}}